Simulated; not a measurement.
{"formula": "Sc3TaO7", "space_group": "Cmcm", "property": "band gap under pressure", "method": {"name": "r²SCAN, from cells of slightly less and more volume with the shape and atoms relaxed, at 0 K", "program": "dft", "known_error": "In our tests of r²SCAN on nine mostly stiff crystals without moments, the gap's dE/d ln V was on average 1.0 eV from the measured one and its dE/dP 7 meV per GPa, though a soft crystal's error per GPa can be many times that."}, "notes": ["The slopes leave out spin–orbit coupling, which can change them.", "The remaining notes are on the crystal's structure and ground state.", "In a wide-gap oxide of Ti, V, Nb, Ta, Mo or W, the gap in r²SCAN is typically 0 to 15% below the measured edge of absorption, by our tests."], "structure": {"cell": {"a": 7.063, "b": 9.992, "c": 7.141}, "sites": [["Sc", "4a", 0, 0, 0], ["Sc", "8g", 0.2309, 0.2644, 0.25], ["Ta", "4b", 0, 0.5, 0], ["O", "4c", 0, 0.1425, 0.25], ["O", "4c", 0, 0.4186, 0.25], ["O", "4c", 0, 0.8724, 0.25], ["O", "16h", 0.2055, 0.3725, 0.5392]], "relaxed_in": "r²SCAN", "starting_structure": "a guess, made by putting other elements into another crystal's structure, and relaxing or resizing it with learned potentials"}, "values": {"gap_slope_with_pressure_meV_per_GPa": -13.8, "gap_slope_with_log_volume_eV": 2.58, "least_direct_gap_slope_with_log_volume_eV": 2.58, "hydrostatic_bulk_modulus_GPa": 187}, "ground_state": {"method": "r²SCAN", "program": "dft", "energy_above_hull_meV_per_atom": 108, "band_gap_eV": 3.65, "band_gap_with_spin_orbit_eV": 3.62, "magnetic_order": "none"}, "notes_on_the_results": {"notes": ["With 2% less and more volume (steps of 0.02 in ln V), and the shape and atoms relaxed, the pressure changes by +3.92 and −3.55 GPa, which is a bulk modulus of 187 GPa. Each 1% of volume changes a by 0.41%, b by 0.32% and c by 0.27%.", "The r²SCAN gap changes by −50 meV when squeezed and by +53 meV when stretched, so dE/d ln V is 2.58 eV and dE/dP is −13.8 meV per GPa.", "The gap stays direct, so the least direct gap has nearly the same slope.", "The remaining notes are on the crystal's structure and ground state.", "Another structure of this formula, one built by analogy with a form of Y₃TaO₇, in space group C222_1, lies 13 meV per atom below the crystal."]}, "run_times": {"this_property": ["r²SCAN relaxation in a fixed cell, 6 runs (22 atoms, 144 k-points): from 11 s (4 steps) to 18 s (3 steps) on 16 vCPUs, summing to 84 s.", "r²SCAN single point with band energies, 3 runs (22 atoms, 48 k-points, bands at 39 k-points): 5 to 12 s each on 16 vCPUs, summing to 25 s.", "Together these used 29 vCPU-minutes."]}}